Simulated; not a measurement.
{"formula": "La3YO6", "space_group": "R-3", "property": "surface energy and band edges", "of": {"face": "(1 4 -5 0)", "termination": "O, with LaO at 0.10 Å beneath it as cut"}, "method": {"name": "r²SCAN on a slab, with HSE06 for the band edges that are marked so", "program": "dft", "known_error": "In our tests on ten faces, ionisation energies were on average 0.4 eV off in HSE06 and 0.8 in r²SCAN, and up to 1.1 and 1.7 too low (MgO), and seven faces' affinities 0.3 and 0.4 eV off on average, and up to 0.9 and 1.2; the surface energy is untested."}, "notes": ["The band edges are the crystal's own, and leave out the face's states in the gap.", "The cut breaks 10.9 La–O (2.40 to 2.52 Å) and 4.4 Y–O (2.27 to 2.30 Å) bonds per nm², for the two new faces together.", "The slab is bare and stoichiometric. A learned potential (PET-OMat) chose its cut and starting positions, from which r²SCAN relaxed it, with its middle held. A reconstruction may have been missed.", "The remaining notes are on the crystal's structure and ground state.", "The gap in r²SCAN is typically 20 to 30% too narrow, by our tests."], "caution": "Some of these results are doubtful; see the notes after them.", "values": {"surface_energy_J_per_m2": 1.2, "ionisation_energy_eV": 4.56, "electron_affinity_eV": 0.24, "ionisation_energy_hse06_eV": 5.18, "electron_affinity_hse06_eV": -0.21, "gap_at_face_eV": 2.72, "filled_surface_states_above_valence_top_eV": 0.7, "empty_surface_states_below_conduction_bottom_eV": 0.9, "tensile_surface_stress_averaged_over_directions_N_per_m": 0.3, "outer_atoms_move_out_from_slab_middle_A": {"O": -0.24}}, "structure": {"cell": {"a": 10.145, "c": 11.787}, "sites": [["La", "18f", 0.0384, 0.2661, 0.2089], ["Y", "3a", 0, 0, 0], ["Y", "3b", 0, 0, 0.5], ["O", "18f", 0.0274, 0.1845, 0.8776], ["O", "18f", 0.0303, 0.2121, 0.4056]], "relaxed_in": "r²SCAN", "starting_structure": "a calculated one from the Alexandria database", "slab": {"atoms": 180, "thickness_A": 17.3, "surface_cell": {"a": 11.79, "b": 15.99, "gamma": 75.8}}}, "ground_state": {"method": "r²SCAN", "program": "dft", "energy_above_hull_meV_per_atom": 4, "magnetic_order": "none"}, "notes_on_the_results": {"notes": ["Relaxing forms new La–O bonds of 2.30 Å in place of severed ones.", "It moves O atoms by up to 1.2 Å, so the values are of a face that has rearranged, and may no longer end as it was cut.", "The lowest of the face's empty states lies only 1.14 eV under the vacuum level, and so may reach well outside the face.", "The remaining notes are on the crystal's structure and ground state.", "Learned potentials relaxed some other structures of this formula and put them higher, and DFT didn't calculate them, so one may still be lower."]}, "run_times": {"this_property": ["The learned potential PET-OMat, first guess at the structure, which DFT may not use (20 atoms): 8 s on 4 vCPUs (AMD EPYC).", "The learned potential PET-OMat, screening and relaxations of candidate slabs, 3 runs (at most 128 atoms): from 70 s (1 face) to 5.0 min (14 faces) on 16 vCPUs (Intel Xeon), summing to 7.6 min.", "r²SCAN relaxation in a fixed cell (100 atoms, 3 k-points, cell with vacuum, 6 steps): 5 s on one H100 GPU.", "r²SCAN relaxation in a fixed cell, 5 runs (cell with vacuum): from 74 s (80 atoms, 6 k-points, 8 steps) to 6.2 min (180 atoms, 4 k-points, 8 steps) on 16 vCPUs (AMD EPYC), summing to 14 min.", "r²SCAN single point, 16 runs: from 8 s (40 atoms, 24 k-points) to 4.1 min (60 atoms, 64 k-points, cell with vacuum) on 16 vCPUs (AMD EPYC), summing to 21 min.", "r²SCAN single point, 2 runs (20 atoms): 19 s (36 k-points) and 21 s (33 k-points) on 4 vCPUs.", "r²SCAN single point with band energies, 3 runs (cell with vacuum): from 3.0 min (160 atoms, 3 k-points, bands at 11 k-points) to 6.0 min (180 atoms, 4 k-points, bands at 14 k-points) on 16 vCPUs (AMD EPYC), summing to 12 min.", "r²SCAN single point with band energies (20 atoms, 3×3×3 k-mesh, bands at 1 k-point): 7 s on 4 vCPUs (AMD EPYC).", "HSE06 single point with band energies (20 atoms, 3×3×3 k-mesh, bands at 1 k-point): 61 s on 16 vCPUs (AMD EPYC).", "HSE06 single point, 3 runs (2 k-points, cell with vacuum): from 42 min (80 atoms) to 1.8 h (120 atoms) on 32 vCPUs, summing to 3.9 h.", "Together these used 138 vCPU-hours and 5 s of an H100.", "These runs were for 5 cuts of its faces together."]}}